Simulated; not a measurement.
{"formula": "C16H12Ca3N2O16", "space_group": "P-1", "property": "electric field gradients and quadrupole couplings", "method": {"name": "r²SCAN+rVV10", "program": "dft", "known_error": "In our tests on 74 crystals, 83 quadrupole couplings of various elements lay typically 10% from the measured ones, and within 25% four times in five, though small ones can be far off."}, "notes": ["The gradients are for atoms at rest. Vzz is the tensor's principal value of largest size. A coupling is the size of eQVzz/h, for the isotope's tabulated quadrupole moment Q (Stone, IAEA, INDC(NDS)-0833, 2021). A site's number counts its element's sites in the structure's order.", "Our tests had no ²H, and no ¹⁴N in a molecule. Where water or a CH₃, NH₃ or NH₄ group turns, a measured coupling is an average, and can be far smaller.", "The remaining notes are on the crystal's structure and ground state.", "The gap in r²SCAN+rVV10 is typically 20 to 30% too narrow, by our tests."], "caution": "Some of these results are doubtful; see the notes after them.", "values": {"sites": {"Ca1": {"Vzz_1e21_V_per_m2": 2.22, "asymmetry": 0.33, "isotope": "43Ca", "quadrupole_coupling_size_MHz": 2.19, "highest_NQR_line_MHz": 0.465}, "Ca2": {"Vzz_1e21_V_per_m2": 1.58, "asymmetry": 0.97, "isotope": "43Ca", "quadrupole_coupling_size_MHz": 1.56, "highest_NQR_line_MHz": 0.301}, "C1": {"Vzz_1e21_V_per_m2": 3.67, "asymmetry": 0.19}, "C2": {"Vzz_1e21_V_per_m2": 3.54, "asymmetry": 0.12}, "C3": {"Vzz_1e21_V_per_m2": 3.49, "asymmetry": 0.1}, "C4": {"Vzz_1e21_V_per_m2": 3.43, "asymmetry": 0.15}, "C5": {"Vzz_1e21_V_per_m2": 2.58, "asymmetry": 0.66}, "C6": {"Vzz_1e21_V_per_m2": 2.45, "asymmetry": 0.6}, "C7": {"Vzz_1e21_V_per_m2": 3.65, "asymmetry": 0.23}, "C8": {"Vzz_1e21_V_per_m2": 3.77, "asymmetry": 0.29}, "O1": {"Vzz_1e21_V_per_m2": -13.2, "asymmetry": 0.8, "isotope": "17O", "quadrupole_coupling_size_MHz": 8.16, "highest_NQR_line_MHz": 2.23}, "O2": {"Vzz_1e21_V_per_m2": -13.3, "asymmetry": 0.46, "isotope": "17O", "quadrupole_coupling_size_MHz": 8.2, "highest_NQR_line_MHz": 2.37}, "O3": {"Vzz_1e21_V_per_m2": -12.2, "asymmetry": 0.62, "isotope": "17O", "quadrupole_coupling_size_MHz": 7.54, "highest_NQR_line_MHz": 2.12}, "O4": {"Vzz_1e21_V_per_m2": -13.5, "asymmetry": 0.46, "isotope": "17O", "quadrupole_coupling_size_MHz": 8.34, "highest_NQR_line_MHz": 2.41}, "O5": {"Vzz_1e21_V_per_m2": -12.9, "asymmetry": 0.54, "isotope": "17O", "quadrupole_coupling_size_MHz": 7.99, "highest_NQR_line_MHz": 2.28}, "O6": {"Vzz_1e21_V_per_m2": -12.2, "asymmetry": 0.6, "isotope": "17O", "quadrupole_coupling_size_MHz": 7.55, "highest_NQR_line_MHz": 2.14}, "O7": {"Vzz_1e21_V_per_m2": -12.6, "asymmetry": 0.63, "isotope": "17O", "quadrupole_coupling_size_MHz": 7.77, "highest_NQR_line_MHz": 2.19}, "O8": {"Vzz_1e21_V_per_m2": -11.4, "asymmetry": 0.94, "isotope": "17O", "quadrupole_coupling_size_MHz": 7.05, "highest_NQR_line_MHz": 1.88}, "N": {"Vzz_1e21_V_per_m2": -9.08, "asymmetry": 0.3, "Vzz_axis": "at 60° to its shortest bond (to C)", "isotope": "14N", "quadrupole_coupling_size_MHz": 4.49, "highest_NQR_line_MHz": 3.7}, "H1": {"Vzz_1e21_V_per_m2": 3.36, "asymmetry": 0.15, "isotope": "2H", "quadrupole_coupling_size_MHz": 0.232, "highest_NQR_line_MHz": 0.183}, "H2": {"Vzz_1e21_V_per_m2": 2.78, "asymmetry": 0.02, "isotope": "2H", "quadrupole_coupling_size_MHz": 0.192, "highest_NQR_line_MHz": 0.145}, "H3": {"Vzz_1e21_V_per_m2": 3.41, "asymmetry": 0.12, "isotope": "2H", "quadrupole_coupling_size_MHz": 0.236, "highest_NQR_line_MHz": 0.184}, "H4": {"Vzz_1e21_V_per_m2": 2.74, "asymmetry": 0.04, "isotope": "2H", "quadrupole_coupling_size_MHz": 0.189, "highest_NQR_line_MHz": 0.144}, "H5": {"Vzz_1e21_V_per_m2": 3.35, "asymmetry": 0.12, "isotope": "2H", "quadrupole_coupling_size_MHz": 0.231, "highest_NQR_line_MHz": 0.18}, "H6": {"Vzz_1e21_V_per_m2": 3.06, "asymmetry": 0.12, "isotope": "2H", "quadrupole_coupling_size_MHz": 0.211, "highest_NQR_line_MHz": 0.165}}}, "structure": {"cell": {"a": 6.642, "b": 8.604, "c": 10.002, "alpha": 108.58, "beta": 99.48, "gamma": 98.48}, "sites": [["Ca", "1a", 0, 0, 0], ["Ca", "2i", 0.4442, 0.4418, 0.6706], ["C", "2i", 0.0754, 0.6053, 0.3471], ["C", "2i", 0.1562, 0.7916, 0.4182], ["C", "2i", 0.1711, 0.8707, 0.5655], ["C", "2i", 0.2168, 0.8868, 0.3365], ["C", "2i", 0.2556, 0.0418, 0.6266], ["C", "2i", 0.291, 0.0589, 0.4066], ["C", "2i", 0.2855, 0.139, 0.7856], ["C", "2i", 0.3501, 0.1754, 0.328], ["O", "2i", 0.0855, 0.7365, 0.9418], ["O", "2i", 0.0962, 0.4571, 0.6363], ["O", "2i", 0.1901, 0.5265, 0.2737], ["O", "2i", 0.2139, 0.0639, 0.8614], ["O", "2i", 0.2991, 0.1169, 0.192], ["O", "2i", 0.3819, 0.2905, 0.8301], ["O", "2i", 0.4464, 0.3234, 0.4046], ["O", "2i", 0.4666, 0.6621, 0.8919], ["N", "2i", 0.315, 0.133, 0.5487], ["H", "2i", 0.0198, 0.3563, 0.1326], ["H", "2i", 0.1228, 0.8003, 0.6317], ["H", "2i", 0.2196, 0.7135, 0.9212], ["H", "2i", 0.2057, 0.8284, 0.2214], ["H", "2i", 0.4459, 0.2418, 0.1185], ["H", "2i", 0.4724, 0.3369, 0.0106]], "relaxed_in": "r²SCAN+rVV10", "starting_structure": "a measured one from the Crystallography Open Database"}, "ground_state": {"method": "r²SCAN+rVV10", "program": "dft", "energy_above_hull_meV_per_atom": 135, "magnetic_order": "none"}, "notes_on_the_results": {"notes": ["By Löwdin's projections, N's p orbital along the axis of Vzz holds 1.57 electrons, and the two across it 1.16 each on average. These counts move charge from anions to cations, so they compare only between sites with like neighbours, and to about 0.03 electron. In our tests such counts followed large changes of a gradient, but not always those of about 10%.", "Where the asymmetry is near 1, Vzz's sign and axis say little."]}, "run_times": {"this_property": ["r²SCAN+rVV10 single point with electric field gradients (49 atoms, 96 k-points): 27 s on 16 vCPUs (AMD EPYC).", "r²SCAN+rVV10 single point (49 atoms, 96 k-points): 43 s on 16 vCPUs (AMD EPYC).", "Together these used 19 vCPU-minutes."]}}